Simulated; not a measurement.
{"formula": "BaTi(BO3)2", "space_group": "R-3", "property": "large polarons", "method": {"name": "r²SCAN, by Fröhlich's model and Feynman's solution of it, from the band masses, the Born charges and the vibrations at Γ", "program": "dft", "known_error": "In our tests on six simple semiconductors and halides, the electrons' coupling lay within 20% of the value that follows from measurements in five (listed by Devreese, arXiv:cond-mat/0004497) and was half of it in CuCl (whose measured phonon we took from memory), and holes, edges of d or f bands and compounds of Pb, Bi or Po weren't tested."}, "notes": ["Masses are in electron masses, at the polar phonons' energy from each band edge, and α is the Fröhlich coupling. The model leaves out short-range forces, which can trap a carrier whatever its α.", "Here k is in the reciprocal vectors of the cell that is given.", "The remaining notes are on the crystal's structure and ground state.", "The gap in r²SCAN is typically 20 to 30% too narrow, by our tests."], "caution": "Some of these results are doubtful; see the notes after them.", "values": {"electron_frohlich_coupling": 5.97, "electron_polaron_binding_meV": null, "electron_polaron_mass_m_e": null, "hole_frohlich_coupling": 5.24, "hole_polaron_binding_meV": 364, "hole_polaron_mass_m_e": null, "mean_longitudinal_polar_phonon_meV": 69}, "structure": {"cell": {"a": 5.039, "c": 16.418}, "sites": [["Ba", "3a", 0, 0, 0], ["Ti", "3b", 0, 0, 0.5], ["B", "6c", 0, 0, 0.2339], ["O", "18f", 0.0239, 0.4671, 0.9035]], "relaxed_in": "r²SCAN", "starting_structure": "a measured one from the Crystallography Open Database"}, "ground_state": {"method": "r²SCAN", "program": "dft", "energy_above_hull_meV_per_atom": 0, "magnetic_order": "none"}, "notes_on_the_results": {"notes": ["ε∞ is 3.82 and ε₀ is 16.7, and 1/ε∞ − 1/ε₀, as a mean over directions, is 0.203. The longitudinal polar modes that screen most lie between 16 and 172 meV. One mean stands for them only roughly.", "Electrons, at Γ: the conductivity mass is 2.5, and α uses ⟨√m⟩² = 3.3. Summed over the polar modes, α is 5.97, and with a mean phonon of 63 meV the length √(ħ/2mω) is 4.3 Å. The polaron is bound by 422 meV, and its mass is 45. With the band's anisotropy, the coupling is taken to add to the polaron's mass as α = 7.27 would in a round band. By direction and band, the masses run from about 1.7 to 30 or more, so one mass stands for them only roughly. The polaron's binding and mass count as no value, since so strongly coupled a carrier may well trap itself and hop, which a large polaron's model doesn't describe. At the zone-boundary point k = (0, 0, 1.5) the conduction bands are within 0.03 eV of this edge, which a parabola with that conductivity mass wouldn't be, so the electrons' values are rough.", "Holes, at the zone-boundary point k = (0, 0, 1.5): the conductivity mass is 2.2, and α uses ⟨√m⟩² = 2.6. Summed over the polar modes, α is 5.24, and with a mean phonon of 64 meV the length √(ħ/2mω) is 4.8 Å. The polaron is bound by 364 meV, and its mass is 16. With the band's anisotropy, the coupling is taken to add to the polaron's mass as α = 6.09 would in a round band. By direction and band, the masses run from about 1.5 to 12 or more, so one mass stands for them only roughly. The polaron's mass counts as no value, since at so strong a coupling it rises steeply with any error in α, and the carrier may trap itself."]}, "run_times": {"this_property": ["r²SCAN DFPT Γ-point phonons, permittivity and Born charges with their ground state (10 atoms, 162 k-points, further k-points of its own for the field's response): 4 s on one H100 GPU.", "r²SCAN single point with band energies, 2 runs (10 atoms, 81 k-points, bands at 77 k-points): 6 s each on 4 vCPUs (AMD EPYC).", "Together these used 48 vCPU-seconds and 4 s of an H100."]}}